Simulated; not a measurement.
{"formula": "K2AgGeCl5", "space_group": "Cmc2_1", "property": "relaxed structure and formation energy", "method": {"name": "r²SCAN+rVV10", "program": "dft"}, "notes": ["The hull is built from a list of measured and predicted phases of these elements, in the same method. Most of those were relaxed by a learned potential and then loosely by DFT, which in a few left the potential's cell as it was.", "In our tests the cohesive energies of 22 transition metals missed by 0.4 eV per atom on average, and a compound carries its elements' errors in proportion.", "A label such as K1 counts that element's sites, in the structure's order.", "The formation energy is relative to bcc K, fcc Ag, diamond Ge and Cl₂ molecules.", "Our list of phases has no other structure of this formula, so none was compared.", "r²SCAN+rVV10 puts Cu's and Ag's filled d levels too high, so such a compound's gap is typically 1 to 2 eV too narrow, and can close."], "structure": {"cell": {"a": 4.486, "b": 17.504, "c": 12.274}, "sites": [["K", "4a", 0, 0.1081, 0], ["K", "4a", 0, 0.1437, 0.3641], ["Ag", "4a", 0, 0.2264, 0.6258], ["Ge", "4a", 0, 0.4545, 0.2276], ["Cl", "4a", 0, 0.073, 0.6263], ["Cl", "4a", 0, 0.2812, 1.0062], ["Cl", "4a", 0, 0.331, 0.3051], ["Cl", "4a", 0, 0.3662, 0.68], ["Cl", "4a", 0, 0.492, 0.9148]], "relaxed_in": "r²SCAN+rVV10", "before_relaxation": {"source": "a calculated one from the Alexandria database", "space_group": "Cmc2_1", "cell": {"a": 4.502, "b": 17.75, "c": 13.401}, "sites": [["K", "4a", 0, 0.1019, 0], ["K", "4a", 0, 0.1513, 0.3466], ["Ag", "4a", 0, 0.2274, 0.6007], ["Ge", "4a", 0, 0.4538, 0.231], ["Cl", "4a", 0, 0.0771, 0.6318], ["Cl", "4a", 0, 0.2776, 0.9938], ["Cl", "4a", 0, 0.3357, 0.3084], ["Cl", "4a", 0, 0.3629, 0.6696], ["Cl", "4a", 0, 0.4864, 0.9008]]}}, "values": {"formation_energy_eV_per_atom": -1.448, "energy_above_hull_meV_per_atom": 71, "cohesive_energy_eV_per_atom": 3.19, "band_gap_eV": 3.03, "gap_is_direct": false, "least_direct_gap_eV": 3.15, "density_g_per_cm3": 3.0, "volume_Å3_per_atom": 26.77, "magnetic_order": "none", "dimensions_of_bonding": 3, "is_polar": true, "nearest_neighbours_Å": {"Ge–Cl": 2.36, "Ag–Cl": 2.53, "K–Cl": 3.03}, "neighbours": {"K1 and K2": "8 Cl at 3.03 to 3.53 Å", "Ag": "6 Cl (4 at 2.53 to 2.69 and 2 at 3.30 Å) [AgCl₆ octahedron, uneven bonds, angles 72 to 113°]", "Ge": "4 Cl (1 at 2.36, 1 at 2.48 and 2 at 2.61 Å) [GeCl₄, with angles of 88, 91, 119 and 121°]", "Cl1": "2 Ge at 2.61 Å, 1 Ag at 2.69 Å and 2 K at 3.45 and 3.53 Å", "Cl2": "2 Ag at 2.68 Å (113° apart) and 3 K (1 at 3.03 and 2 at 3.13 Å)", "Cl3": "1 Ge at 2.36 Å, 2 Ag at 3.30 Å and 3 K (1 at 3.36 and 2 at 3.45 Å)", "Cl4": "1 Ag at 2.53 Å and 4 K (2 at 3.18 and 2 at 3.19 Å)", "Cl5": "1 Ge at 2.48 Å and 4 K (2 at 3.20 and 2 at 3.33 Å)"}, "shortest_distances_of_other_pairs_Å": {"K–Ag": 3.52}, "lowest_mixture_of_other_formulas": [{"formula": "K2GeCl6", "space_group": "Fm-3m", "share_of_atoms": 0.5, "formation_energy_eV_per_atom": -1.672, "structure_is_by_analogy": true}, {"formula": "KGeCl3", "space_group": "P2_1/m", "share_of_atoms": 0.278, "formation_energy_eV_per_atom": -1.544, "structure_is_by_analogy": true}, {"formula": "KCl", "space_group": "Fm-3m", "share_of_atoms": 0.111, "formation_energy_eV_per_atom": -2.288, "structure_is_from": "the Materials Project"}, {"formula": "Ag", "share_of_atoms": 0.111}], "energy_above_that_mixture_meV_per_atom": 71}, "notes_on_the_results": {"notes": ["DFT reaches this structure both by itself and after a learned potential has taken the relaxation's first steps. No distortion of lower symmetry was looked for, except any that an order of spins or orbitals brings, so the crystal may be unstable against one.", "Through its 6 Cl, Ag shares edges with 2 Ag and 2 Ge. Through its 4 Cl, Ge shares edges with 2 Ag, and corners with 2 Ge (Ge–Cl–Ge 119°). That count leaves out K.", "No moments survive from a start with parallel spins.", "The band gap is indirect, from a point near k = (0.45, 0, 0) to Γ. The least direct gap lies at a point near k = (0.45, 0, 0). Here k is in the reciprocal axes of the conventional cell."], "on_the_method": {"known_error": "On compounds with a large volume per atom in our tests, it missed measured formation enthalpies by 0.06 eV per atom and volumes by 1.7% on average. Its competing phases and elements may have used any of our builds. Put on one zero, their energies agreed within 0.13 meV per atom in nine of ten, but about one magnetic run in fifty ended in another state."}}, "run_times": {"relaxation_and_ground_state": ["The learned potential PET-MAD, first guess at the structure, which DFT may not use (18 atoms): 18 s on 4 vCPUs (AMD EPYC).", "r²SCAN+rVV10 single point, 2 runs (18 atoms, spin-polarised): 56 s (24 k-points) and 65 s (20 k-points) on 4 vCPUs (Intel Xeon).", "r²SCAN+rVV10 single point (18 atoms, 96 k-points): 14 s on 16 vCPUs (Intel Xeon).", "r²SCAN+rVV10 relaxation, 3 runs (18 atoms): from 12 s (20 k-points, 2 steps) to 28 s (24 k-points, 9 steps) on 16 vCPUs (Intel Xeon), summing to 55 s.", "r²SCAN+rVV10 single point with band energies, 2 runs (18 atoms, 24 k-points): 10 s (bands at 17 k-points) and 17 s (bands at 48 k-points) on 16 vCPUs (Intel Xeon).", "Together these used 35 vCPU-minutes."]}}